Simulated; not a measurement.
{"material": "amorphous SiO₂/largely crystalline HfO₂ with an oxide layer of 75% Be and 25% Ge", "family": "dipole layers between amorphous silica and largely crystalline hafnia", "design": {"dopant": "Be", "codopant": "Ge", "share": 25}, "added_cations_1e14_per_cm2": {"Be": 5.44, "Ge": 1.81}, "method": "Learned potentials made this structure. NEP89 quenched the two films, and PET-MAD relaxed them, and then, with every mass set to 25 u, melted the middle of the stack at 5000 K, held it at 3200 K for 4.5 ps, cooled it to 1400 K in 9 ps and then to 100 K, and relaxed it. r²SCAN at 500 eV (PAW, Γ point, dipole correction) then relaxed it for up to 12 steps, towards 0.12 eV/Å. Atoms tagged 0 stayed where the potentials put them, and those tagged 2 moved as one body. The undoped stacks' and crystalline oxides' values were calculated beforehand in the DFT code, with the same PAW files. A threshold shift is the vacuum step of a blank, which is the same stack with a layer of HfO₂, less this stack's.", "check_against_measurements": "This method missed its check: for six elements, differences between mean shifts were 0.32 V off, where 0.25 was allowed and predicting no change gives 0.44. That supports a large change's direction, and not its size. The other quantities are unchecked. No measured shift was compared for Be. No measured shift was compared for Ge.", "limits": "There is no silicon channel, gate metal or fixed charge, and the layer was put at the interface by hand. The potentials have no explicit long-range electrostatics. PET-MAD's energies favour large dipoles more than r²SCAN's do, so it probably exaggerates differences between layers. The slab's free faces can set its gap. The melt's height is fixed by an assumed volume for each oxide, which the added thickness mostly repeats.", "note": "This is one small glass. Its step scatters from glass to glass by 0.6 to 1.2 V, depending on the layer, so only the mean of many is a prediction. A state's shares are as the DFT code divides it among the atoms, and another division would give other shares.", "zero_of_the_shifts": "The blank only adds HfO₂ to HfO₂, which should shift nothing, yet its vacuum step lies 0.26 ± 0.05 V from that of the stack with no layer, for an unknown cause. So the zero of these shifts is unsure by about that much, and those from the blank were mostly more negative than the measured ones.", "threshold_shift_of_all_cells_V": {"mean": 0.095, "standard_error": 0.079, "cells": 124, "mean_from_the_stack_with_no_layer": 0.355}, "r2SCAN": {"vacuum_step_hafnia_less_silica_eV": -2.046, "slab_gap_eV": 3.754, "highest_filled_state_shares": {"O": 0.95, "Si": 0.01, "Hf": 0.03, "Be": 0.0, "Ge": 0.0}, "lowest_empty_state_shares": {"O": 0.37, "Si": 0.0, "Hf": 0.63, "Be": 0.0, "Ge": 0.0}, "threshold_shift_V": 0.623, "largest_force_left_eV_per_angstrom": 0.734, "dopants": {"Be": {"effective_coordination_number": 3.06, "oxygen_bond_angstrom": 1.568, "share_of_its_oxygens_on_Si": 0.5, "share_of_its_oxygens_on_Hf": 0.67}, "Ge": {"effective_coordination_number": 3.89, "oxygen_bond_angstrom": 1.749, "share_of_its_oxygens_on_Si": 0.29, "share_of_its_oxygens_on_Hf": 0.43}}, "Si_O_Si_bridges": 39, "oxygens_on_one_Si": 18, "O_O_bonds": 0}, "structure_from_the_learned_potentials": {"cell_angstrom": [10.5, 10.5, 28.0], "elements": "O O Si O O O O O O Si Si O Si Si Si O O O Si O O O Si O O O Si Si O O Si O O O Si O Si O O Si O O O O O Si O Si O Si Si O O Si Si Si O O O O O Si O O O O Si Si O O O O Hf Hf O Hf O O Hf O Hf O O Hf Hf O Hf O Hf O O O O O O Hf O O O O O Hf O Hf O O Hf Hf O O Hf O O O O O O O O O Hf O O O O Hf O O Hf Hf Hf O O Hf O Hf Hf O O O O O Hf O O O O Be Be Be O O Ge Be O O O O Be Be O Ge", "tags": "100001000111110101000100000111101001000111011101100111001001000100101010111212121111222121222211111122111121212122212122121122121111222222221122111111111111111111", "positions_angstrom": [[5.147, 4.488, 10.142], [2.27, 1.735, 8.357], [4.449, 5.534, 6.159], [8.019, 7.15, 5.166], [8.524, 3.012, 6.391], [0.01, 5.273, 10.415], [5.318, 6.712, 5.418], [0.569, 9.319, 8.606], [6.514, 10.289, 7.657], [2.912, 0.738, 9.535], [0.168, 7.818, 13.653], [3.691, 6.194, 11.875], [0.692, 1.356, 11.498], [1.951, 7.657, 16.102], [6.81, 8.898, 8.474], [5.836, 3.864, 13.417], [5.598, 1.404, 5.794], [8.326, 9.025, 9.098], [6.651, 0.181, 6.058], [6.735, 7.722, 7.364], [9.37, 0.597, 7.81], [3.358, 7.554, 15.327], [8.494, 4.187, 7.504], [1.124, 5.967, 8.282], [9.398, 8.479, 6.857], [2.342, 7.92, 7.135], [1.857, 1.486, 6.769], [9.882, 3.769, 10.174], [4.376, 0.7, 10.284], [1.888, 7.257, 10.336], [9.97, 2.062, 15.832], [7.057, 4.287, 8.204], [3.511, 3.5, 12.033], [2.818, 5.676, 6.065], [5.484, 4.293, 8.548], [1.337, 1.913, 12.914], [4.62, 2.615, 6.291], [8.17, 0.663, 5.622], [8.886, 5.684, 7.087], [2.745, 7.564, 11.678], [9.674, 9.111, 13.64], [5.515, 5.629, 15.333], [1.88, 10.378, 6.537], [3.748, 8.809, 11.471], [0.465, 2.633, 10.521], [1.394, 5.821, 9.817], [4.791, 5.529, 7.754], [3.807, 4.795, 11.025], [5.648, 8.768, 9.578], [1.972, 9.331, 7.77], [1.638, 6.504, 6.815], [8.842, 3.761, 11.43], [9.884, 0.518, 11.753], [6.469, 4.452, 14.819], [9.27, 1.555, 6.487], [6.573, 7.714, 5.744], [1.005, 4.525, 13.112], [0.367, 1.914, 6.21], [4.869, 4.063, 5.559], [6.13, 9.97, 11.767], [4.868, 2.918, 7.893], [9.285, 6.987, 6.205], [3.149, 9.836, 8.762], [9.576, 6.577, 13.48], [9.59, 3.572, 8.532], [6.321, 9.27, 5.272], [4.958, 9.691, 10.752], [9.541, 9.507, 8.113], [1.855, 0.549, 10.726], [3.066, 2.214, 5.972], [2.568, 4.727, 10.01], [0.346, 6.641, 5.814], [4.994, 8.273, 18.987], [8.596, 4.151, 18.406], [8.422, 5.653, 17.204], [3.19, 0.732, 21.296], [6.68, 0.885, 19.132], [8.439, 9.824, 20.818], [5.278, 7.56, 15.768], [6.688, 7.419, 22.831], [8.143, 9.684, 15.287], [4.712, 9.201, 17.265], [7.803, 0.251, 13.594], [5.153, 4.873, 18.657], [10.189, 5.98, 21.308], [3.185, 4.606, 22.781], [8.443, 3.315, 22.404], [3.055, 8.708, 19.135], [4.941, 8.567, 22.402], [6.857, 5.926, 19.284], [1.441, 7.096, 21.015], [4.938, 1.851, 21.011], [4.94, 7.098, 21.013], [3.187, 9.856, 22.764], [7.025, 8.581, 19.009], [8.198, 10.229, 18.512], [4.449, 1.218, 16.233], [10.104, 0.37, 19.092], [9.518, 2.947, 14.56], [2.672, 0.103, 14.479], [10.188, 7.418, 22.83], [3.19, 5.979, 21.308], [1.696, 6.414, 17.107], [6.078, 1.95, 17.304], [8.706, 8.74, 17.143], [5.52, 9.401, 14.722], [6.689, 5.982, 21.305], [1.042, 9.436, 18.819], [10.193, 2.166, 22.824], [6.731, 3.481, 18.547], [8.44, 8.57, 22.402], [0.652, 7.691, 15.177], [8.444, 4.574, 20.825], [1.444, 1.85, 21.006], [1.435, 9.822, 20.817], [5.101, 6.704, 17.678], [6.692, 9.862, 22.774], [3.334, 5.679, 19.268], [4.945, 9.823, 20.818], [10.194, 4.608, 22.782], [1.486, 5.243, 18.63], [3.19, 2.162, 22.831], [10.032, 5.53, 19.184], [3.048, 2.868, 14.416], [4.935, 4.572, 20.825], [4.939, 3.315, 22.406], [10.22, 8.071, 19.12], [6.69, 4.609, 22.776], [2.686, 2.136, 17.102], [9.594, 4.392, 13.2], [8.516, 7.194, 18.477], [4.332, 3.223, 17.78], [8.438, 7.099, 21.013], [10.191, 0.731, 21.298], [6.689, 2.168, 22.827], [1.44, 8.566, 22.402], [6.689, 0.733, 21.299], [3.192, 7.416, 22.834], [10.189, 9.86, 22.773], [8.441, 1.85, 21.011], [1.57, 3.46, 18.018], [2.641, 0.582, 18.318], [1.442, 3.315, 22.404], [1.44, 4.571, 20.822], [1.53, 7.82, 12.753], [7.2, 0.354, 16.725], [6.6, 3.211, 15.848], [6.428, 0.274, 12.947], [1.979, 3.388, 13.099], [9.114, 10.334, 12.811], [5.134, 1.2, 13.499], [7.372, 7.728, 15.021], [4.469, 2.839, 13.392], [8.208, 6.632, 14.361], [9.586, 0.503, 15.799], [1.909, 9.068, 16.96], [1.146, 1.944, 15.758], [7.857, 5.123, 14.297], [1.92, 1.465, 14.334], [3.256, 9.632, 17.712], [9.39, 2.774, 17.227], [4.336, 0.148, 14.799]]}, "structure_after_r2SCAN": {"cell_angstrom": [10.5, 10.5, 28.0], "elements": "O O Si O O O O O O Si Si O Si Si Si O O O Si O O O Si O O O Si Si O O Si O O O Si O Si O O Si O O O O O Si O Si O Si Si O O Si Si Si O O O O O Si O O O O Si Si O O O O Hf Hf O Hf O O Hf O Hf O O Hf Hf O Hf O Hf O O O O O O Hf O O O O O Hf O Hf O O Hf Hf O O Hf O O O O O O O O O Hf O O O O Hf O O Hf Hf Hf O O Hf O Hf Hf O O O O O Hf O O O O Be Be Be O O Ge Be O O O O Be Be O Ge", "tags": "100001000111110101000100000111101001000111011101100111001001000100101010111212121111222121222211111122111121212122212122121122121111222222221122111111111111111111", "positions_angstrom": [[5.205, 4.519, 10.141], [2.27, 1.735, 8.357], [4.449, 5.534, 6.159], [8.019, 7.15, 5.166], [8.524, 3.012, 6.391], [0.061, 5.346, 10.416], [5.318, 6.712, 5.418], [0.569, 9.319, 8.606], [6.514, 10.289, 7.657], [3.03, 0.776, 9.474], [0.42, 7.979, 13.659], [3.845, 6.363, 11.796], [0.923, 1.506, 11.485], [2.427, 7.785, 15.954], [6.81, 8.898, 8.474], [5.886, 4.32, 13.74], [5.598, 1.404, 5.794], [8.327, 9.028, 9.095], [6.651, 0.181, 6.058], [6.735, 7.722, 7.364], [9.37, 0.597, 7.81], [3.84, 7.669, 15.153], [8.494, 4.187, 7.504], [1.124, 5.967, 8.282], [9.398, 8.479, 6.857], [2.342, 7.92, 7.135], [1.857, 1.486, 6.769], [9.955, 3.821, 10.164], [4.547, 0.77, 10.099], [1.987, 7.334, 10.279], [10.259, 2.238, 15.825], [7.057, 4.287, 8.204], [3.7, 3.702, 12.15], [2.818, 5.676, 6.065], [5.484, 4.293, 8.548], [1.596, 2.058, 12.902], [4.62, 2.615, 6.291], [8.17, 0.663, 5.622], [8.886, 5.684, 7.087], [2.879, 7.708, 11.59], [9.937, 9.284, 13.678], [6.042, 5.639, 16.005], [1.88, 10.378, 6.537], [3.851, 8.976, 11.435], [0.627, 2.766, 10.504], [1.456, 5.889, 9.816], [4.791, 5.529, 7.754], [3.908, 4.924, 11.036], [5.693, 8.766, 9.609], [1.972, 9.331, 7.77], [1.638, 6.504, 6.815], [8.979, 3.8, 11.476], [10.15, 0.616, 11.706], [6.821, 4.607, 15.047], [9.27, 1.555, 6.487], [6.573, 7.714, 5.744], [1.216, 4.683, 13.039], [0.367, 1.914, 6.21], [4.869, 4.063, 5.559], [6.247, 10.144, 11.714], [4.868, 2.918, 7.893], [9.285, 6.987, 6.205], [3.149, 9.836, 8.762], [9.833, 6.74, 13.515], [9.59, 3.572, 8.532], [6.321, 9.27, 5.272], [5.079, 9.809, 10.712], [9.541, 9.507, 8.113], [2.098, 0.694, 10.764], [3.066, 2.214, 5.972], [2.631, 4.803, 10.071], [0.346, 6.641, 5.814], [5.604, 8.838, 18.896], [9.06, 4.448, 18.369], [9.018, 5.842, 17.029], [3.798, 1.055, 21.124], [7.304, 1.107, 19.013], [9.048, 10.146, 20.645], [5.688, 7.812, 15.806], [7.296, 7.741, 22.658], [8.302, 9.88, 15.158], [5.205, 9.528, 17.057], [8.083, 0.458, 13.443], [5.71, 5.219, 18.303], [10.797, 6.302, 21.135], [3.794, 4.928, 22.608], [9.051, 3.638, 22.231], [3.636, 9.123, 19.003], [5.549, 8.889, 22.229], [7.513, 6.143, 19.076], [2.049, 7.418, 20.842], [5.546, 2.173, 20.838], [5.548, 7.42, 20.84], [3.796, 10.179, 22.592], [7.651, 8.875, 18.894], [8.839, 10.482, 18.264], [4.936, 1.514, 16.067], [10.702, 0.731, 18.932], [9.829, 3.119, 14.534], [3.101, 0.3, 14.444], [10.796, 7.74, 22.658], [3.798, 6.302, 21.135], [2.26, 6.501, 16.903], [6.499, 2.143, 17.294], [9.078, 8.902, 16.863], [5.963, 9.647, 14.632], [7.297, 6.305, 21.132], [1.627, 9.804, 18.651], [10.802, 2.488, 22.651], [7.202, 3.738, 18.417], [9.048, 8.892, 22.23], [1.067, 7.843, 15.117], [9.053, 4.897, 20.652], [2.052, 2.172, 20.833], [2.043, 10.144, 20.644], [5.62, 7.215, 17.758], [7.3, 10.184, 22.601], [3.897, 5.879, 19.085], [5.553, 10.145, 20.646], [10.802, 4.93, 22.609], [2.046, 5.428, 18.493], [3.798, 2.485, 22.658], [10.616, 5.891, 19.021], [3.304, 3.047, 14.544], [5.543, 4.894, 20.652], [5.547, 3.638, 22.233], [10.681, 8.532, 18.843], [7.298, 4.931, 22.603], [3.131, 2.439, 16.793], [9.809, 4.547, 13.179], [9.073, 7.447, 18.257], [4.793, 3.461, 17.652], [9.046, 7.421, 20.84], [10.8, 1.053, 21.125], [7.298, 2.491, 22.654], [2.048, 8.888, 22.229], [7.298, 1.055, 21.126], [3.8, 7.738, 22.661], [10.797, 10.182, 22.6], [9.049, 2.172, 20.838], [2.023, 3.66, 17.843], [3.095, 0.827, 17.956], [2.05, 3.637, 22.231], [2.048, 4.893, 20.65], [1.701, 7.987, 12.672], [7.476, 0.481, 16.66], [7.137, 3.226, 15.768], [6.733, 0.558, 12.754], [2.172, 3.548, 13.059], [9.403, 10.47, 12.783], [5.475, 1.52, 13.388], [7.594, 7.851, 14.947], [4.712, 3.12, 13.502], [8.504, 6.769, 14.379], [9.77, 0.703, 15.869], [2.443, 9.174, 16.821], [1.409, 2.023, 15.687], [8.101, 5.291, 14.327], [2.167, 1.545, 14.304], [3.74, 9.879, 17.487], [9.774, 2.978, 17.228], [4.778, 0.4, 14.713]]}, "run_times": ["melt and quench of 2 cells with the learned potential PET-MAD, 64 runs (162 atoms): 2,275 to 5,627 s each on 4 vCPUs (AMD EPYC, Intel Xeon).", "r²SCAN relaxation, 128 runs (162 atoms): 109 to 960 s each on 16 vCPUs (AMD EPYC, Intel Xeon).", "HSE06 single point, 4 runs (162 atoms): 334 to 816 s each on 16 vCPUs (AMD EPYC, Intel Xeon)."]}